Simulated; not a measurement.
{"formula": "BaBiAlS4", "space_group": "P2_1/m", "property": "Seebeck coefficient against doping and temperature", "of": {"carriers": "holes"}, "method": {"name": "Boltzmann equation at a constant relaxation time, on HSE06's bands with spin–orbit coupling, as our own script fitted them to its levels and r²SCAN's", "program": "The DFT code and BoltzTraP2 26.3.1", "known_error": "In our only tests with gaps over 1 eV in r²SCAN, on three oxides and TiCoSb, whose gaps reach 2.2 eV, it fell short of all 14 measured coefficients, typically by a third. Our checks add no k-points between the lines that a note describes, so a value can occasionally be off by several times what they show, above all where many bands cross near an edge, as in a supercell."}, "notes": ["Each mass is that of one parabolic band with as many holes and the same conductivity or Seebeck coefficient.", "The values without an axis are for grains of all orientations side by side. In so low a symmetry the axes are the conductivity's principal ones, which are found anew at each doping and temperature.", "While one sign of carrier conducts, the coefficient depends on how the relaxation time changes with energy, and not on its length. The second set of values has scattering in proportion to the density of states, which in doped crystals missed measurements by more, nearly always falling short, and sometimes had the wrong sign.", "Doping only moves the Fermi level in the static crystal's bands, which is crude at 10²¹ per cm³. Phonon drag and polarons are left out, and whether the crystal can be so doped or so heated isn't calculated.", "The remaining notes are on the crystal's structure and ground state.", "Without spin–orbit coupling, the gap in r²SCAN+rVV10 of a compound of Pb, Bi or Po can be far wider than the real one, as it is in PbTe and Bi₂Te₃.", "With spin–orbit coupling a gap in r²SCAN+rVV10 is usually too narrow, so it needn't be nearer the real one than the gap without."], "caution": "Some of these results are doubtful; see the notes after them.", "values": {"net_doping_per_cm3": [1e+18, 1e+19, 1e+20, 1e+21], "seebeck_coefficient_microvolt_per_K": {"300 K": [654, 457, 266, 103], "600 K": [744, 546, 349, 160], "900 K": [785, 586, 388, 194]}, "seebeck_coefficient_with_scattering_by_density_of_states_microvolt_per_K": {"300 K": [554, 358, 176, 58], "600 K": [680, 483, 289, 123], "900 K": [745, 546, 350, 167]}, "seebeck_coefficient_by_axis_microvolt_per_K": {"best conducting": {"300 K": [644, 447, 257, 97], "600 K": [738, 540, 343, 156], "900 K": [783, 584, 387, 194]}, "second": {"300 K": [693, 495, 301, 121], "600 K": [762, 563, 365, 168], "900 K": [788, 589, 391, 190]}, "third": {"300 K": [659, 462, 272, 101], "600 K": [748, 550, 353, 164], "900 K": [795, 597, 399, 206]}}, "conductivity_over_relaxation_time_1e18_per_ohm_m_s": {"300 K": [0.023, 0.23, 2.2, 18], "600 K": [0.017, 0.17, 1.7, 15], "900 K": [0.014, 0.14, 1.4, 12]}, "conductivity_over_relaxation_time_by_axis_1e18_per_ohm_m_s": {"best conducting": {"300 K": [0.052, 0.52, 4.9, 37], "600 K": [0.035, 0.35, 3.5, 29], "900 K": [0.028, 0.28, 2.8, 25]}, "second": {"300 K": [0.013, 0.13, 1.3, 13], "600 K": [0.012, 0.12, 1.2, 11], "900 K": [0.01, 0.1, 0.99, 9.3]}, "third": {"300 K": [0.0047, 0.047, 0.46, 3.8], "600 K": [0.0035, 0.035, 0.35, 3.1], "900 K": [0.003, 0.03, 0.29, 2.7]}}, "fermi_level_below_the_valence_band_top_eV": {"300 K": [-0.12, -0.06, 0.0, 0.09], "600 K": [-0.32, -0.2, -0.08, 0.06], "900 K": [-0.54, -0.36, -0.18, 0.02]}, "conductivity_mass_in_electron_masses": {"300 K": [1.2, 1.2, 1.3, 1.6], "600 K": [1.7, 1.7, 1.7, 1.9], "900 K": [2.1, 2.1, 2.1, 2.3]}, "seebeck_mass_in_electron_masses": {"300 K": [3.5, 3.5, 3.6, 3.7], "600 K": [3.5, 3.5, 3.5, 3.3], "900 K": [3.2, 3.2, 3.2, 3.0]}, "highest_power_factor_over_relaxation_time_1e10_W_per_m_K2_s": {"300 K": 22, "600 K": 38, "900 K": 46}, "doping_at_that_power_factor_per_cm3": {"300 K": 5e+20, "600 K": 8e+20, "900 K": 1e+21}, "seebeck_coefficient_at_that_power_factor_microvolt_per_K": {"300 K": 154, "600 K": 178, "900 K": 194}, "gap_of_these_bands_eV": 2.36}, "structure": {"cell": {"a": 6.646, "b": 6.741, "c": 8.441, "beta": 108.15}, "sites": [["Ba", "2e", 0.2356, 0.25, 0.4417], ["Bi", "2e", 0.2744, 0.25, 0.9698], ["Al", "2e", 0.7321, 0.25, 0.8178], ["S", "2e", 0.9217, 0.25, 0.644], ["S", "2e", 0.9395, 0.25, 0.0824], ["S", "4f", 0.4943, 0.0055, 0.2277]], "relaxed_in": "r²SCAN+rVV10", "starting_structure": "a calculated one from the Alexandria database"}, "ground_state": {"method": "r²SCAN+rVV10", "program": "dft", "energy_above_hull_meV_per_atom": 58, "magnetic_order": "none"}, "notes_on_the_results": {"notes": ["The bands are r²SCAN's, corrected by a fit to HSE06's own levels at 38 k-points. Near the edges the fit misses a point that is left out of it by about 6 meV, on average.", "The bands have a gap of 2.36 eV, against a gap of 1.87 eV in r²SCAN with spin–orbit coupling.", "Within 0.3 eV of their top, the valence bands have maxima at the zone-boundary point k = (0.5, 0, −0.5) (one valley), at Γ (one valley, 0.02 eV lower) and at a point near k = (0.27, 0.28, 0.23) (4 valleys, 0.05 eV lower). Here k is in the reciprocal axes of the conventional cell. Valleys with a barrier of under 15 meV between them count as one. Where two bands cross, the interpolation can make the crossing look like a valley.", "The sums count the calculated bands' states within 1.2 eV of the band edges, with BoltzTraP2's limit on the Fermi function's argument (fd._FD_XMAX) set to 60. For the second set, our script finds the mean squared velocity at each energy in bins of 0.005 meV, on up to eight randomly shifted k-meshes.", "BoltzTraP2 interpolated the bands from 4,169 k-points that symmetry leaves distinct, and misses further points near the edges by about 1 meV. The crystal's lattice planes lie up to 8.0 Å apart, so each k-point near a band edge was put on a line of 16 across the zone, at right angles to those planes. As a check, the sums were repeated with lines of half as many, and with a Fourier series that is smoother from one line to the next, each time with other random shifts. That changes the given tables of Seebeck coefficients and conductivities by 2% or less, with a coefficient's size taken as at least 86 μV/K and at most 500.", "The highest power factor is sought among the dopings of 10¹⁷ to 10²¹ per cm³ that give the coefficient the carriers' own sign, and leave the Fermi level within 0.5 eV of the gap. At 900 K it is still rising at one of those limits."]}, "run_times": {"this_property": ["r²SCAN single point (14 atoms, 24 k-points): 10 s on 4 vCPUs (AMD EPYC).", "r²SCAN single point (14 atoms, 120 k-points): 9 s on 16 vCPUs (AMD EPYC).", "r²SCAN single point with band energies, 2 runs (14 atoms, 24 k-points): 7 s (bands at 47 k-points) and 12 s (bands at 85 k-points) on 16 vCPUs (AMD EPYC).", "r²SCAN single point with band energies (14 atoms, 24 k-points, bands at 34 k-points): 22 s on 4 vCPUs (AMD EPYC).", "r²SCAN+SOC single point with band energies, 9 runs (14 atoms, 24 k-points): from 14 s (bands at 6 k-points) to 91 s (bands at 94 k-points) on 16 vCPUs, summing to 6.2 min.", "Gaussian-process model of a hybrid's correction to the bands, 3 runs: 2 to 4 s each on 4 vCPUs (Intel Xeon), summing to 9 s.", "HSE06+SOC single point with band energies, 2 runs (14 atoms, 12 k-points, light settings): 1.9 min (bands at 14 k-points) and 3.0 min (bands at 18 k-points) on 16 vCPUs.", "r²SCAN+SOC single point with band energies, 28 runs (14 atoms, 24 k-points): from 56 s to 5.2 min (both of those: bands at 132 k-points) on 16 vCPUs (Intel Xeon), summing to 62 min.", "BoltzTraP2, band interpolation and Boltzmann transport (14 atoms, 12 bands, 4,169 irreducible k-points): 4.9 min on 16 vCPUs (AMD EPYC).", "BoltzTraP2, band interpolation and Boltzmann transport, 2 runs (14 atoms, 12 bands): 1.9 min (2,093 irreducible k-points) and 2.1 min (4,169 irreducible k-points) on 4 vCPUs.", "BoltzTraP2, band interpolation and search for valleys (14 atoms, 12 bands, 480 irreducible k-points): 18 s on 4 vCPUs (AMD EPYC).", "Together these used 21 vCPU-hours."]}}